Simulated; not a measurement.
{"formula": "Ag5SF5", "space_group": "C2/m", "property": "optical response and colour of a metal", "method": {"name": "r²SCAN", "program": "dft", "known_error": "In our tests on 21 metals, its reflectance near 633 nm missed the measured one by 4 percentage points in the median, but by 19 to 28 in copper, TiN and AuAl₂, and in an earlier test by 38 in VN."}, "notes": ["The spectrum is that of independent particles, without local fields or spin–orbit coupling. The free electrons' damping isn't calculated, but taken as 0.1 eV. The transitions between bands are smeared by 0.1 eV, and their lifetimes, which would smooth peaks and dips, are left out.", "A reflectance is a flat surface's at normal incidence, and the colour is that of its mirror reflection in daylight. They and ε are means over polarisations. The film is free-standing and has that mean ε, and the sunlight is AM1.5G. The sphere is far smaller than the wavelength, and a value for a range is a mean over photon energy. The dip is the lowest clear local minimum from 390 to 750 nm, and its place is only rough.", "r²SCAN puts the filled d bands of Ag too high, so any transitions from them begin too low, in a true metal by some tenths of an eV.", "The lowest plasmon is taken as the first energy at which ε₁ rises through zero with an ε₂ under 2, or under 5 if that zero is sharp. The strongest peak of energy loss can lie far higher."], "structure": {"cell": {"a": 10.863, "b": 4.87, "c": 7.015, "beta": 107.76}, "sites": [["Ag", "2a", 0, 0, 0], ["Ag", "4i", 0.3425, 0, 0.6693], ["Ag", "4i", 0.3436, 0, 0.1801], ["S", "2b", 0, 0.5, 0], ["F", "2d", 0, 0.5, 0.5], ["F", "4i", 0.1851, 0, 0.8506], ["F", "4i", 0.2055, 0, 0.3568]], "relaxed_in": "r²SCAN", "starting_structure": "a calculated one from the Alexandria database"}, "values": {"unscreened_plasma_energy_of_free_electrons_eV": 2.15, "least_unscreened_plasma_energy_over_polarisations_eV": 1.01, "polarisation_of_plasmon_and_onset": "in the direction in which the crystal conducts best", "lowest_plasmon_eV": 2.38, "interband_onset_eV": null, "width_of_clear_window_above_plasmon_eV": 0.0, "reflectance_percent": {"450 nm": 11, "550 nm": 35, "633 nm": 34, "650 nm": 31}, "permittivity_at_633_nm": {"ε1": -1.4, "ε2": 6.9}, "dip_in_reflectance": {"wavelength_nm": 400, "reflectance_percent": 5}, "interband_ε2": {"0.5 eV": 9.3, "0.75 eV": 3.1, "1 eV": 4.8, "1.25 eV": 7.1, "1.5 eV": 6.4, "2 eV": 6.1, "3 eV": 0.61, "5 eV": 2.6}, "plasmonic_quality_−ε1/ε2_at_633_nm": 0.2, "colour_CIELAB": {"L*": 64, "a*": 0, "b*": 42, "C*": 42}, "sunlight_absorbed_by_an_opaque_piece_percent": 69, "daylight_through_a_10_nm_film_percent": 80, "width_of_hyperbolic_range_eV": 0.36, "absorption_of_a_small_sphere_in_water_um2_per_um3": {"400 to 700 nm": 23, "700 to 1350 nm": 14}, "mean_interband_ε2_from_800_to_2500_nm": 5.6}, "ground_state": {"method": "r²SCAN", "program": "dft", "energy_above_hull_meV_per_atom": 57, "magnetic_order": "none"}, "notes_on_the_results": {"notes": ["The free electrons' plasma energy is 2.15 eV (2.6 along c, 2.5 along b and 1.0 perpendicular to the bc plane). The plasmon is given for light polarised in the direction in which the crystal conducts best. That polarisation's ε₁ first rises through zero at 0.91 eV, but with an ε₂ of 6.0 that is too damped to count as a plasmon. The lowest zero that is sharp, or has little loss, is the plasmon at 2.38 eV.", "Up to 8 eV, the mean ε₂ of the transitions between bands has local peaks of 7.3 at 1.3 eV and 3.3 at 5.4 eV. For light polarised in the direction in which the crystal conducts best, the ε₂ of the transitions between bands is already over 1 at 0.3 eV, the lowest energy that is looked at, so no onset is given. But it falls under 1 higher up. Counting only energies below 5 eV, it stays there longest from 2.81 eV, and that stretch ends at 4.30 eV. It is over 1 at the plasmon, so no clear window, in which it would stay under 1, opens there.", "At 633 nm, by axis, ε is −3.1 + 6.6i at 3° from c, −2.4 + 13i nearly perpendicular to the bc plane and 1.3 + 0.73i along b. Depending on the polarisation, the reflectance runs from 3 to 52%, a contrast of 49 points.", "Between 0.5 and 5 eV, a small sphere of it in water absorbs with its most prominent peak at 2.28 eV, where its cross-section for each volume is 59 μm² per μm³ and ε is −3.3 + 1.6i for the polarisation that absorbs most. The sphere's plasmon needs ε₁ near −3.5 and a small ε₂.", "From 2.05 eV to 2.41 eV the crystal is hyperbolic: ε₁ is negative for one polarisation and positive for another, and in both larger in size than ε₂. The loss matters least at 2.24 eV, where ε is −4.3 + 1.8i at 6° from a and 2.4 + 0.43i along b. Its lower end is set by the negative ε₁, and just beyond it ε is −3.6 + 3.6i nearly perpendicular to the ab plane. Its upper end is set by the negative ε₁, and just beyond it ε is −1.3 + 1.4i at 12° from a."]}, "run_times": {"this_property": ["r²SCAN single point with independent-particle optics (11 atoms, 405 k-points, 123 bands, k·p interpolation between the k-points): 44 s on 16 vCPUs (AMD EPYC)."]}}